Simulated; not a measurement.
{"formula": "Ag3SiF8", "space_group": "C222", "property": "orbital make-up of the electronic states", "method": {"name": "r²SCAN, with Löwdin's projections of the states", "program": "our DFT code", "known_error": "In our tests on 61 crystals, our DFT code and VASP agreed within 0.05 eV on a centre and 1 point on a share nine times in ten, but another choice of orbitals often changes a share by 10 to 60% of itself, and typically moves a centre by 0.1 eV, or by 0.3 for an early metal's d and 0.7 for a metal's p."}, "notes": ["Our DFT code projects the states on free atoms' orbitals, made orthogonal by Löwdin's method, and our own script averages over energy, so counts and shares are approximate.", "A shell's centre is the mean energy of the middle 80% of its filled states, over all its element's atoms, and its marks are the means around their 10% and 90% points. Its count includes its share of the bonds, so a formally empty shell has one too.", "What a shell has below the lowest energy that is counted, as in the 2s bands of N, O and F, is left out, so its count can be short.", "Energies are from the Fermi level, and states are counted down to −12 eV. A shell may have gaps between its marks, so its centre is a mean and needn't be a level. Weight in a distant band can pull a mark far out, and the centre too.", "Densities of states are of both spins, and are converged to about 5%, except beside narrow peaks and in dips. Those at the Fermi level are averaged over about 0.1 eV, so beside a steep edge they take in its tail.", "The rest of the states lies in shells that aren't named, such as most elements' outer s, or in no orbital, as between the atoms. Most metals' empty p shells aren't projected on, so their neighbours' counts and shares take in part of that weight.", "The remaining notes are on the crystal's structure and ground state.", "Without a U, r²SCAN can turn an insulating oxide or halide with moments into a metal.", "r²SCAN can give a metal moments that are too large, or that the real one lacks, and can choose the wrong order."], "caution": "The crystal's structure or ground state is in some doubt; see the notes after the results.", "values": {"filled_shells": {"Ag 4d": {"electrons_per_atom": 9.7, "centre_eV": -1.85, "lower_mark_eV": -4.1, "upper_mark_eV": -0.9}, "Si 3p": {"electrons_per_atom": 0.6, "centre_eV": -6.77, "lower_mark_eV": -7.0, "upper_mark_eV": -5.2}, "F 2p": {"electrons_per_atom": 5.6, "centre_eV": -4.56, "lower_mark_eV": -6.7, "upper_mark_eV": -2.4}}, "states_at_the_fermi_level_per_eV_per_atom": 0.4, "mean_states_per_eV_per_atom_in_ranges_from_the_fermi_level": {"−1.5 to 0 eV": 0.64, "−0.3 to 0 eV": 0.33, "0 to 0.3 eV": 0.23, "0 to 1.5 eV": 0.055}, "shares_at_the_fermi_level_percent": {"Ag 4d": 67, "F 2p": 29, "the rest": 4}, "states_at_the_fermi_level_per_eV_per_atom_of_its_element": {"Ag 4d": 1.08, "Si 3p": 0.002, "F 2p": 0.17}}, "structure": {"cell": {"a": 5.55, "b": 10.488, "c": 6.731}, "sites": [["Ag", "2a", 0, 0, 0], ["Ag", "4k", 0.25, 0.25, 0.7534], ["Si", "2d", 0, 0, 0.5], ["F", "4g", 0, 0.206, 0], ["F", "4h", 0, 0.1652, 0.5], ["F", "8l", 0.2143, 0.0032, 0.6771]], "relaxed_in": "r²SCAN", "starting_structure": "a calculated one from the Alexandria database"}, "ground_state": {"method": "r²SCAN", "program": "our DFT code", "energy_above_hull_meV_per_atom": 63, "magnetic_order": "ferromagnetic", "kind_of_order_is_decided_in_this_method": false}, "notes_on_the_results": {"notes": ["Within 1.5 eV of the Fermi level the density of states, per eV and atom and averaged over about 0.1 eV, is highest (2.06) at the lower end of that range. Within 1.5 eV of the Fermi level it is lowest (0.000) at the upper end of that range.", "The remaining notes are on the crystal's structure and ground state.", "The magnetic order is undecided, since the lowest states are too close to rank with confidence.", "The ground state's Fermi level lies about 0.5 eV below a gap of about 2.1 eV, with 1 hole between them for every 12 atoms."]}, "run_times": {"this_property": ["Our DFT code, r²SCAN single point with density of states (12 atoms, 294 k-points, 1,960-point k-mesh for the density of states, spin-polarised): 97 s on 16 vCPUs (AMD EPYC)."]}}